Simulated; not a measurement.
{"formula": "RhZn15", "space_group": "P-6m2", "property": "Bader charges", "method": {"name": "r²SCAN, with Bader's analysis of the density", "program": "our DFT code", "known_error": "In our tests on over 100 crystals, our DFT code's and VASP's mean charges of an element differed by 0.01 e in the median, and by about 0.3 e at most, in perchlorates, where our DFT code's match a calculation with all the electrons."}, "notes": ["Sites are numbered by element in the order of the structure's list, and are given only where an element's atoms differ by 0.05 e or more.", "A Bader charge is not an oxidation state: in a salt it's usually smaller, and in an alloy it also counts how the atoms share the space.", "Our own script averages the atoms' charges, and gives any maximum of the density on a bond between two like atoms of a non-metal or metalloid to those atoms.", "Electrons between the atoms, as in an electride, count as an atom's unless the density has a maximum there."], "structure": {"cell": {"a": 5.468, "c": 8.575}, "sites": [["Rh", "1a", 0, 0, 0], ["Zn", "1b", 0, 0, 0.5], ["Zn", "2h", "1/3", "2/3", 0.2558], ["Zn", "3j", 0.4977, 0.5023, 0], ["Zn", "3k", 0.5016, 0.4984, 0.5], ["Zn", "6n", 0.8345, 0.1655, 0.2475]], "relaxed_in": "r²SCAN", "starting_structure": "a calculated one from the Alexandria database"}, "values": {"mean_charges_e": {"Rh": -0.75, "Zn": 0.05}, "charges_of_unlike_sites_e": {"Zn1": -0.04, "Zn2": 0.0, "Zn3": 0.13, "Zn4": -0.02, "Zn5": 0.07}, "mean_basin_volumes_Å3": {"Rh": 17.9, "Zn": 13.6}}, "ground_state": {"method": "r²SCAN", "program": "our DFT code", "energy_above_hull_meV_per_atom": 18, "magnetic_order": "none"}, "run_times": {"this_property": ["Our DFT code, r²SCAN single point with Bader charges (16 atoms, 1,152 k-points): 35 s on 16 vCPUs (AMD EPYC)."]}}